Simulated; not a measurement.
{"formula": "Rb2PbHgF6", "space_group": "Fm-3m", "property": "refractive index and optical absorption", "method": {"name": "r²SCAN by independent particles, moved to HSE06's gap, without excitons, local fields, phonons or spin–orbit coupling", "program": "dft", "known_error": "In our tests on 54 crystals with direct gaps over 1.2 eV, it missed the refractive index measured below the gap by 3% on average, while Abbe numbers were about a quarter too high, and absorption near the edge was often only half the measured."}, "notes": ["If p, d or f levels of Pb and Hg form a band edge, spin–orbit coupling mixes them, which can brighten a weak or forbidden transition, though not one that parity forbids.", "The onsets share the error of HSE06's gap. In our tests on 150 semiconductors to which it gave 1 to 4 eV, HSE06 missed the measured gap by 0.3 eV on average, and was up to about 1 eV too narrow in ionic ones.", "In our tests on five halides of Tl or Pb, HSE06's gap with the coupling was 0.4 to 1.0 eV narrower than the measured one.", "Coordinates of k are in the reciprocal axes of the conventional cell.", "The remaining notes are on the crystal's structure and ground state.", "Without spin–orbit coupling, the gap in r²SCAN of a halide of Tl or Pb is typically about 10% too narrow.", "With spin–orbit coupling a gap in r²SCAN is usually too narrow, so it needn't be nearer the real one than the gap without."], "caution": "Some of these results are doubtful; see the notes after them.", "values": {"refractive_index_at_long_wavelengths": 1.65, "electronic_permittivity": 2.73, "refractive_index_at_589_nm": 1.7, "abbe_number": 19, "onset_of_direct_absorption_at_1_per_μm_eV": 4.17, "onset_above_band_gap_eV": 0.82, "onset_of_direct_absorption_at_10_per_μm_eV": 4.17, "direct_absorption_at_589_nm_per_μm": 0, "efficiency_of_an_ideal_solar_cell_0.5_μm_thick_by_direct_absorption_percent": 0.0}, "structure": {"cell": {"a": 9.326}, "sites": [["Rb", "8c", 0.25, 0.25, 0.25], ["Pb", "4a", 0, 0, 0], ["Hg", "4b", 0.5, 0.5, 0.5], ["F", "24e", 0.2552, 0, 0]], "relaxed_in": "r²SCAN", "starting_structure": "a calculated one from the Alexandria database"}, "ground_state": {"method": "r²SCAN", "program": "dft", "energy_above_hull_meV_per_atom": 35, "magnetic_order": "none"}, "notes_on_the_results": {"notes": ["Every transition is moved up by 1.00 eV, which makes the least direct gap 4.17 eV, as in HSE06. The band gap in HSE06 is 3.35 eV, and without phonons nothing is absorbed between the two.", "The transition across r²SCAN's least direct gap, at a point near k = (0.9, 0.43, 0.14), is weak: its Kane energy 2|p|²/m is 0.92 eV, as a mean over polarisations. The first transition at that point whose mean Kane energy is 1 eV or more lies 2.18 eV higher. But absorption is strong just above that gap, so the transition across the least direct gap doesn't describe the edge.", "Up to 11 eV, the mean ε₂, smoothed by 0.1 eV, has peaks of 3.9 at 4.3 eV, 2.4 at 6.9 eV, 1.1 at 9.4 eV and 0.99 at 10.8 eV.", "Spin–orbit coupling, which is left out, narrows the least direct gap by 0.11 eV, and may move the onsets by as much."]}, "run_times": {"this_property": ["HSE06 single point with band energies (10 atoms, 4×4×4 k-mesh, bands at 1 k-point): 6 s on 16 vCPUs (AMD EPYC).", "r²SCAN single point with independent-particle optics (10 atoms, 5×5×5 k-mesh, 87 bands, k·p interpolation between the k-points): 13 s on 4 vCPUs (AMD EPYC).", "r²SCAN single point with independent-particle optics (10 atoms, 5×5×5 k-mesh, 1 k-point for the optics, 19 empty bands): 9 s on 4 vCPUs (Intel Xeon).", "Together these used 3.1 vCPU-minutes."]}}